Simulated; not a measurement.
{"formula": "MgHf4S8", "space_group": "C2/m", "property": "electric field gradients and quadrupole couplings", "method": {"name": "r²SCAN", "program": "dft", "known_error": "In our tests on 74 crystals, 83 quadrupole couplings of various elements lay typically 10% from the measured ones, and within 25% four times in five, though small ones can be far off."}, "notes": ["The gradients are for atoms at rest. Vzz is the tensor's principal value of largest size. A coupling is the size of eQVzz/h, for the isotope's tabulated quadrupole moment Q (Stone, IAEA, INDC(NDS)-0833, 2021). A site's number counts its element's sites in the structure's order.", "Spin–orbit coupling is left out, which can move the gradients at and beside Hf. In our tests it moved some heavy elements' by next to nothing, and Bi's in Bi₂Se₃ by over half."], "caution": "Some of these results are doubtful; see the notes after them.", "values": {"sites": {"Mg": {"Vzz_1e21_V_per_m2": -0.67, "asymmetry": 0.02, "Vzz_axis": "at 49° to its shortest bond (to S)", "isotope": "25Mg", "quadrupole_coupling_size_MHz": 3.23, "highest_NQR_line_MHz": 0.969}, "Hf1": {"Vzz_1e21_V_per_m2": -6.66, "asymmetry": 0.79, "isotope": "177Hf", "quadrupole_coupling_size_MHz": 542, "highest_NQR_line_MHz": 109}, "Hf2": {"Vzz_1e21_V_per_m2": -7.46, "asymmetry": 0.21, "isotope": "177Hf", "quadrupole_coupling_size_MHz": 608, "highest_NQR_line_MHz": 130}, "S1": {"Vzz_1e21_V_per_m2": 1.73, "asymmetry": 0.59, "isotope": "33S", "quadrupole_coupling_size_MHz": 2.91, "highest_NQR_line_MHz": 1.54}, "S2": {"Vzz_1e21_V_per_m2": -0.76, "asymmetry": 0.09, "isotope": "33S", "quadrupole_coupling_size_MHz": 1.28, "highest_NQR_line_MHz": 0.642}, "S3": {"Vzz_1e21_V_per_m2": -1.65, "asymmetry": 0.99, "isotope": "33S", "quadrupole_coupling_size_MHz": 2.76, "highest_NQR_line_MHz": 1.59}}}, "structure": {"cell": {"a": 12.427, "b": 7.2, "c": 8.743, "beta": 134.63}, "sites": [["Mg", "2a", 0, 0, 0], ["Hf", "4h", 0, 0.2575, 0.5], ["Hf", "4i", 0.2637, 0, 0.5224], ["S", "4i", 0.0275, 0, 0.7297], ["S", "4i", 0.4587, 0, 0.2536], ["S", "8j", 0.2124, 0.2427, 0.2567]], "relaxed_in": "r²SCAN", "starting_structure": "a calculated one from the Alexandria database"}, "ground_state": {"method": "r²SCAN", "program": "dft", "energy_above_hull_meV_per_atom": 11, "magnetic_order": "none"}, "notes_on_the_results": {"notes": ["At Hf1, Hf2, S1, S2 and S3, a coarser mesh of k-points may change the gradient by up to a quarter, or by 0.04 × 10²¹ V/m² where it is small.", "Where the asymmetry is near 1, Vzz's sign and axis say little.", "The remaining notes are on the crystal's structure and ground state.", "Learned potentials relaxed some other structures of this formula and put them higher, and DFT didn't calculate them, so one may still be lower."]}, "run_times": {"this_property": ["r²SCAN single point with electric field gradients, 2 runs (13 atoms): 14 s (7×7×7 k-mesh) and 24 s (675 k-points) on 16 vCPUs (AMD EPYC)."]}}